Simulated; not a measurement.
{"formula": "Eu2SF2", "space_group": "P-3m1", "property": "magnetic ground state among collinear orders", "method": {"name": "r²SCAN", "program": "dft", "known_error": "On compounds whose moments are Eu's in our tests, it told rightly whether a magnet has a net moment or is an antiferromagnet in 40 of 65, gave a net moment to 25 of the 51 antiferromagnets, and gave moments to all 6 that have no magnetic order. Its competing phases and elements may have used any of our builds. Put on one zero, their energies agreed within 0.13 meV per atom in nine of ten, but about one magnetic run in fifty ended in another state."}, "notes": ["The moments are spins alone, and a site's is that within a sphere whose radius is about 0.4 of its atom's shortest bond.", "r²SCAN can make the volume of a compound of divalent Eu 5% too small.", "r²SCAN puts europium's filled 4f states too high, so the real gap may be much wider than r²SCAN's."], "caution": "Some of these results are doubtful; see the notes after them.", "values": {"magnetic_order": "ferromagnetic", "kind_of_order_is_decided_in_this_method": false, "net_moment_μB_per_formula_unit": 14.0, "magnetisation_T": 1.63, "site_moments_μB": {"Eu": 6.72, "S": -0.06}, "list_of_orders": [{"order": "parallel spins", "energy_meV_per_magnetic_atom": 0}, {"order": "spins opposed in 1/3 of the Eu–Eu pairs at 4.11 Å, none at 4.21 Å and none at 5.88 Å", "energy_meV_per_magnetic_atom": 0.4}, {"order": "spins opposed in none of the Eu–Eu pairs at 4.11 Å, all at 4.21 Å and all at 5.88 Å", "energy_meV_per_magnetic_atom": 6.4}, {"order": "spins opposed in 1/3 of the Eu–Eu pairs at 4.11 Å, all at 4.21 Å and all at 5.88 Å", "energy_meV_per_magnetic_atom": 6.7}]}, "structure": {"cell": {"a": 4.108, "c": 6.831}, "sites": [["Eu", "2d", "1/3", "2/3", 0.2542], ["S", "1a", 0, 0, 0], ["F", "2d", "1/3", "2/3", 0.6187]], "relaxed_in": "r²SCAN", "starting_structure": "a calculated one, made by putting other elements into a structure from the Materials Project or the Crystallography Open Database and relaxing it with the learned potential PET-OMat"}, "ground_state": {"method": "r²SCAN", "program": "dft", "energy_above_hull_meV_per_atom": 19}, "notes_on_the_results": {"notes": ["By their coarse meshes of k-points, the list's energies can be several meV off.", "The magnetic order is undecided, since the lowest states are too close to rank with confidence. One of them has opposed spins and no net moment, and the values are for another. The pairs that S bridges at over 140° are Eu–S–Eu at 5.88 Å (180°).", "This is the lowest state found from eight collinear starts. The list's distances and energies, per Eu, are from rougher runs with fewer k-points, on the structure relaxed from parallel spins. With the full k-points, and relaxed only where that promised a gain, the best other state lies 0.4 meV per Eu higher. The gap depends on the order: in r²SCAN and on the same k-points, another state, with opposed spins and no net moment, has a gap that is 0.14 eV wider. The list leaves out further states, from +7.0 up."]}}